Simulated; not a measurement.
{"material": "amorphous W₅₀Ir₄₀Au₁₀", "nominal_atomic_percent": {"Au": 10.0, "Ir": 40.0, "W": 50.0}, "how_its_cells_were_made": "The learned potential PET-MAD-S 1.6 cooled 6 melts of about 100 atoms (starting temperature 2600 to 2900 K) at 21 to 190 K/ps, with its pressure corrected to DFT's, to 45% of their starting temperature, and then to 300 K in a few ps. VASP, in r²SCAN at one k-point, without spin, then relaxed each glass's atoms and volume at 0 K. So fast a quench leaves more disorder than a real glass has, and the composition may really crystallise or unmix.", "cell": "Number 6 of 6. One cell's values scatter about the glass's.", "atoms_in_the_cell": {"Au": 10, "Ir": 40, "W": 50}, "structure": {"method": "A learned potential's quench, relaxed in r²SCAN by VASP.", "cubic_cell_side_angstrom": 11.672, "positions_angstrom": {"Au": [[10.74, 5.2, 1.88], [5.06, 8.75, 2.55], [10.39, 2.4, 11.67], [5.83, 6.93, 4.78], [6.57, 10.35, 5.07], [8.03, 5.83, 3.03], [8.02, 8.4, 3.84], [7.21, 7.67, 1.25], [1.06, 2.77, 1.46], [8.25, 5.87, 5.9]], "Ir": [[3.56, 5.28, 8.34], [11.37, 0.5, 5.08], [8.68, 3.49, 1.86], [7.34, 9.07, 9.43], [0.35, 2.91, 4.04], [9.36, 10.29, 5.5], [0.64, 7.56, 2.45], [6.95, 0.11, 10.44], [3.49, 1.66, 2.19], [9.18, 3.36, 6.66], [0.31, 1.96, 9.42], [2.83, 3.07, 10.02], [7.3, 4.31, 8.56], [9.65, 9.95, 8.23], [0.68, 10.91, 9.46], [5.44, 9.08, 7.23], [1.13, 0.19, 2.64], [8.2, 0.99, 1.06], [10.47, 7.74, 6.81], [0.63, 5.53, 4.1], [2.38, 9.36, 3.05], [10.11, 8.97, 1.7], [6.06, 6.6, 7.79], [0.14, 10.0, 6.69], [8.16, 1.79, 8.63], [2.99, 10.13, 10.49], [2.33, 4.84, 5.95], [7.26, 3.54, 4.41], [4.03, 3.94, 0.76], [2.15, 10.85, 5.23], [6.89, 0.92, 3.64], [1.4, 6.94, 7.66], [0.29, 2.73, 6.71], [11.08, 6.32, 9.3], [6.66, 4.79, 0.69], [4.78, 2.41, 4.51], [3.1, 0.67, 9.09], [9.08, 7.53, 11.03], [1.42, 8.22, 9.95], [9.6, 0.14, 10.27]], "W": [[1.45, 0.54, 7.28], [7.94, 8.54, 6.85], [9.14, 4.96, 11.23], [1.1, 4.4, 8.46], [8.66, 6.53, 8.61], [5.46, 1.92, 8.96], [4.56, 0.11, 6.58], [4.35, 11.49, 3.74], [8.84, 10.89, 3.06], [1.89, 5.46, 1.52], [5.07, 10.71, 9.08], [10.15, 1.54, 2.92], [0.88, 9.8, 0.63], [3.16, 6.71, 3.71], [2.57, 5.85, 10.63], [1.25, 8.0, 5.31], [10.7, 11.47, 1.02], [11.15, 5.31, 6.48], [10.4, 7.32, 4.3], [0.45, 4.37, 11.06], [3.69, 7.1, 6.51], [2.81, 8.11, 0.65], [1.84, 0.82, 11.42], [6.05, 2.56, 1.94], [8.87, 1.21, 5.32], [10.31, 0.72, 7.65], [5.35, 4.55, 6.31], [4.05, 9.2, 5.09], [11.62, 7.01, 0.06], [4.7, 6.51, 0.62], [3.54, 2.71, 7.2], [6.49, 2.21, 6.52], [8.22, 10.02, 0.24], [2.36, 1.75, 5.06], [3.47, 10.84, 1.23], [7.31, 11.24, 7.59], [4.66, 1.47, 11.47], [9.79, 4.07, 4.23], [5.42, 9.21, 11.41], [2.62, 9.66, 7.76], [2.78, 3.92, 3.41], [6.67, 6.59, 10.37], [6.03, 11.32, 1.41], [11.46, 9.83, 3.88], [4.23, 7.84, 9.38], [10.03, 3.69, 9.1], [7.5, 2.76, 10.93], [10.59, 9.41, 10.52], [5.19, 4.39, 10.11], [5.19, 4.9, 3.06]]}}, "density": {"method": "The volume that VASP's r²SCAN gave after the learned potential's quench.", "known_error": "Against 31 measured amorphous metals it was 3% high on average, and its root-mean-square error in a change was 9%.", "g_per_cm3": 19.7}, "resistivity": {"method": "Calculated by the Kubo–Greenwood formula, in r²SCAN without spin, by our plane-wave PAW DFT code, at 500 eV on a shifted 3×3×3 mesh. The formula's delta function is broadened to a half-width of 0.1 eV at 1/e of its height. The conductivity is averaged over the axes. The structure is VASP's relaxed one, with no thermal motion, so the temperature enters only by the Fermi function. Spin–orbit coupling, localisation beyond the cell, and a real sample's impurities, voids and surfaces are left out.", "known_error": "It narrowly missed our bar on 93 measured amorphous metals with under 40% of Mn, Fe and Co. It was about 10% low on average, and the root-mean-square error of the logarithm was 26% (32% among films), against 53% for one constant. By a split made afterwards, the 71 that are based on transition metals give 21% against 28%, with 83% of clearly different pairs in the right order, where our bar is 85%. All ten that measure over 300 µΩ cm came out at 0.4 to 0.7 of that. Only one of the 93 held nitrogen, and none was a boride or phosphide of an early transition metal.", "cautions": ["Some of these results are doubtful; see the notes after them."], "at_300_k_microohm_cm": 173.0, "at_other_broadenings_microohm_cm": {"0.05 eV": 186.0, "0.2 eV": 161.0, "0.4 eV": 149.0}, "notes_on_the_results": {"cautions": ["In this cell, Bragg reflections are stronger than in most of our glasses, and such partial order can lower the resistivity.", "In this cell, the program found no broadening at which the conductivity is level at 300 K.", "Among the checked alloys that were calculated at 100 to 200 µΩ cm, one constant did as well as this method (22%), so a small difference from another such alloy may not be real."]}}, "density_of_states": {"method": "Our sums over the same levels, in r²SCAN without spin, by our plane-wave PAW DFT code, each broadened by exp(−x²/s²) with s = 0.15 eV, and counting both spins.", "known_error": "It wasn't checked against measurements. A measured Sommerfeld coefficient is larger than the bare one, by the electrons' coupling to vibrations and spins.", "at_the_fermi_level_per_ev_and_atom": 0.63}, "run_times": ["r²SCAN ground state and Kubo–Greenwood sums in our DFT code (100 atoms): 386 s on 16 vCPUs (AMD EPYC)."]}